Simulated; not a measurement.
{"material": "amorphous SiO₂/largely crystalline HfO₂ with an oxide layer of Sm, at 10.9×10¹⁴ cations/cm²", "family": "thinner and thicker dipole layers between amorphous silica and largely crystalline hafnia", "design": {"dopant": "Sm", "codopant": null, "share": 50, "cations": 12}, "added_cations_1e14_per_cm2": {"Sm": 10.88}, "method": "Learned potentials made this structure. NEP89 quenched the two films, and PET-MAD relaxed them, and then, with every mass set to 25 u, melted the middle of the stack at 5000 K, held it at 3200 K for 4.5 ps, cooled it to 1400 K in 9 ps and then to 100 K, and relaxed it. r²SCAN in our DFT code at 500 eV (PAW, Γ point, dipole correction) then relaxed it for up to 12 steps, towards 0.12 eV/Å. Atoms tagged 0 stayed where the potentials put them, and those tagged 2 moved as one body. The undoped stacks' and crystalline oxides' values were calculated beforehand in our DFT code, with the same PAW files. A threshold shift is the vacuum step of a blank, which is the same stack with a layer of HfO₂, less this stack's. The learned potential is poor for open 4f shells, so it melted Y in place of Sm, and only the DFT relaxation tells the two apart. There Sm is trivalent, with its 4f electrons held in the core, so their levels are left out of the gap. The blank's layer has as many cations as this one. What HSE06 adds to the blank is taken from a blank with eight. No cell was tested for whether bonds still join the silica to the hafnia.", "check_against_measurements": "At this dose the method failed its check. With La, Al and Y, mean shifts from the blank were 0.37 V off, where predicting no shift gives 0.29, though the three came out in the measured order. From the stack with no layer, which wasn't the check's zero, they were 0.20 V off. The measured values were interpolated or scaled from other doses, and the other elements and quantities are unchecked at this one. No measured shift was compared for Sm.", "limits": "There is no silicon channel, gate metal or fixed charge, and the layer was put at the interface by hand. The potentials have no explicit long-range electrostatics. PET-MAD's energies favour large dipoles more than r²SCAN's do, so it probably exaggerates differences between layers. The slab's free faces can set its gap. The melt's height is fixed by an assumed volume for each oxide, which the added thickness mostly repeats.", "note": "This is one small glass. Its step scatters from glass to glass by 0.6 to 1.2 V, depending on the layer, so only the mean of many is a prediction. A state's shares are as our DFT code divides it among the atoms, and another division would give other shares.", "caution": "Some of these results are doubtful; see the notes after them.", "zero_of_the_shifts": "The blank only adds HfO₂ to HfO₂, which should shift nothing, yet its vacuum step lies 0.41 ± 0.05 V from that of the stack with no layer, for an unknown cause. So the zero of these shifts is unsure by about that much, and those from the blank were mostly more negative than the measured ones.", "threshold_shift_of_all_cells_V": {"mean": -0.687, "standard_error": 0.083, "cells": 125, "mean_from_the_stack_with_no_layer": -0.275}, "r2SCAN": {"vacuum_step_hafnia_less_silica_eV": -0.343, "slab_gap_eV": 4.167, "highest_filled_state_shares": {"O": 0.95, "Si": 0.0, "Hf": 0.04, "Sm": 0.0}, "lowest_empty_state_shares": {"O": 0.64, "Si": 0.11, "Hf": 0.06, "Sm": 0.19}, "threshold_shift_V": -0.741, "largest_force_left_eV_per_angstrom": 0.073, "dopants": {"Sm": {"effective_coordination_number": 5.43, "oxygen_bond_angstrom": 2.322, "share_of_its_oxygens_on_Si": 0.43, "share_of_its_oxygens_on_Hf": 0.55}}, "Si_O_Si_bridges": 41, "oxygens_on_one_Si": 14, "O_O_bonds": 0}, "structure_from_the_learned_potentials": {"cell_angstrom": [10.5, 10.5, 31.0], "elements": "O O O Si O O Si O O Si Si Si O O Si Si O Si O Si O Si Si Si O O Si O Si O O O Si Si O O Si O O Si O O Si O O O O O O O O O O Si O Si Si O O Si O O O O O O O O Si O O O O O O O Hf Hf Hf Hf Hf Hf O Hf O Hf O O O O Hf O Hf O O O Hf O O Hf O O O O O O Hf Hf O O O O Hf Hf O O O O O O O O O O Hf O O O O O Hf Hf Hf Hf O Hf O Hf O O O O O Hf Sm O O O Sm O Sm O Sm O O O Sm Sm O O O Sm O Sm O O O O O Sm O Sm Sm Sm", "tags": "100100001000001110111101111100100010100001000010111100110001100001110101211222212111111212221122221122111111212121212111212221212211222212121221111111111111111111111111111111", "positions_angstrom": [[7.537, 3.184, 12.039], [1.394, 6.51, 7.569], [8.62, 4.161, 5.312], [3.477, 0.911, 17.288], [8.257, 10.079, 8.851], [5.277, 7.773, 5.784], [3.845, 8.242, 6.351], [9.301, 0.424, 6.75], [3.901, 6.858, 12.275], [4.896, 7.31, 9.062], [1.675, 0.043, 8.937], [8.517, 4.153, 8.44], [9.757, 8.275, 7.483], [2.667, 0.768, 7.9], [8.6, 10.178, 10.494], [7.911, 2.674, 10.494], [6.452, 6.161, 12.069], [6.628, 7.547, 6.637], [4.816, 5.928, 9.908], [3.974, 2.753, 11.662], [4.092, 2.321, 10.103], [10.178, 3.503, 14.989], [4.367, 3.67, 6.354], [3.38, 8.252, 11.572], [7.61, 9.534, 11.561], [6.371, 3.95, 14.197], [7.16, 3.048, 15.32], [2.593, 10.14, 17.764], [2.022, 5.938, 6.186], [6.277, 7.185, 8.204], [4.413, 8.39, 10.286], [3.202, 4.806, 6.22], [3.911, 0.792, 6.89], [8.727, 9.536, 7.401], [6.58, 2.429, 9.632], [3.847, 7.892, 7.955], [0.166, 7.959, 11.07], [3.892, 2.138, 5.932], [4.679, 3.568, 7.944], [0.535, 7.675, 8.29], [0.061, 2.708, 6.48], [10.06, 4.568, 13.788], [7.195, 4.681, 5.982], [7.486, 8.92, 6.57], [1.434, 8.998, 8.533], [0.747, 5.16, 5.47], [8.574, 9.988, 15.222], [3.81, 9.864, 6.109], [10.465, 7.113, 9.692], [8.737, 1.315, 10.8], [3.357, 9.428, 12.714], [2.609, 2.338, 12.348], [7.202, 4.192, 7.52], [10.064, 4.243, 6.131], [8.606, 3.616, 15.738], [4.963, 5.818, 11.565], [5.148, 2.332, 8.872], [7.341, 6.294, 5.921], [0.371, 0.977, 8.736], [6.443, 2.668, 13.106], [2.149, 0.152, 10.444], [2.702, 7.331, 5.597], [9.688, 4.899, 7.583], [8.979, 2.593, 8.556], [5.714, 4.137, 5.504], [1.764, 8.03, 11.338], [4.468, 4.297, 11.879], [8.392, 4.271, 10.066], [9.943, 1.676, 7.605], [2.743, 2.339, 17.022], [5.21, 1.019, 7.886], [5.18, 1.947, 12.5], [9.996, 0.745, 25.688], [1.979, 7.625, 15.836], [10.023, 4.508, 18.426], [1.246, 3.138, 23.672], [2.999, 4.555, 24.154], [1.246, 1.893, 25.26], [8.252, 7.137, 25.263], [6.472, 5.517, 20.256], [6.498, 4.556, 24.153], [8.186, 2.729, 21.547], [3.02, 4.335, 22.022], [10.0, 5.46, 20.296], [10.015, 4.251, 22.016], [6.627, 0.029, 19.969], [6.803, 9.829, 17.967], [8.258, 8.387, 23.681], [6.437, 4.254, 22.011], [1.248, 5.666, 23.873], [9.999, 9.801, 24.166], [1.25, 8.387, 23.68], [1.192, 8.216, 21.559], [4.735, 6.633, 19.96], [10.002, 8.434, 25.643], [2.998, 8.436, 25.636], [8.247, 1.89, 25.258], [2.996, 3.188, 25.628], [4.854, 9.497, 20.061], [1.214, 3.434, 18.043], [9.997, 3.186, 25.634], [4.747, 0.417, 23.87], [9.999, 9.445, 22.102], [8.502, 6.847, 14.419], [2.954, 7.035, 21.7], [1.257, 6.776, 19.777], [2.975, 5.541, 20.291], [1.207, 2.816, 21.546], [4.749, 5.67, 23.865], [10.122, 9.662, 17.597], [6.495, 3.187, 25.624], [1.385, 1.868, 19.552], [2.996, 9.804, 24.162], [4.748, 8.114, 21.535], [3.002, 5.993, 25.682], [4.686, 4.06, 20.045], [8.25, 0.414, 23.874], [9.958, 1.752, 21.444], [10.162, 1.845, 17.402], [10.011, 6.957, 21.695], [2.997, 0.747, 25.684], [8.222, 4.211, 20.229], [1.245, 0.415, 23.875], [4.745, 3.143, 23.67], [6.497, 9.804, 24.162], [8.041, 1.622, 19.544], [6.499, 5.993, 25.681], [6.548, 7.03, 21.702], [8.253, 3.138, 23.672], [8.25, 5.666, 23.87], [8.333, 8.18, 21.587], [4.707, 2.911, 21.673], [4.746, 1.893, 25.254], [4.75, 7.14, 25.26], [9.998, 5.991, 25.686], [9.999, 4.553, 24.158], [6.643, 9.571, 21.921], [1.249, 7.138, 25.264], [1.257, 4.266, 20.168], [6.5, 8.435, 25.634], [2.973, 9.505, 22.017], [4.748, 8.392, 23.678], [6.495, 0.747, 25.682], [10.286, 0.345, 15.846], [10.082, 0.537, 19.418], [6.29, 1.687, 21.317], [1.325, 10.218, 14.695], [10.026, 7.069, 17.188], [8.39, 8.22, 18.005], [9.825, 7.239, 12.213], [8.465, 5.559, 12.645], [10.333, 1.974, 14.568], [2.979, 0.186, 20.094], [8.38, 9.417, 19.942], [7.142, 1.721, 14.29], [1.166, 9.43, 19.939], [1.309, 8.179, 17.916], [7.576, 8.626, 13.594], [4.5, 1.352, 18.544], [5.769, 8.992, 14.747], [6.509, 4.802, 18.28], [1.652, 0.468, 12.45], [0.678, 4.218, 16.042], [6.424, 0.091, 16.009], [10.111, 9.526, 10.865], [3.048, 1.79, 21.599], [8.25, 6.754, 19.761], [6.439, 2.552, 16.653], [4.241, 0.422, 15.946], [3.351, 9.098, 14.923], [2.817, 4.768, 18.239], [8.248, 3.363, 18.132], [4.653, 3.618, 17.916], [0.108, 6.439, 15.277]]}, "structure_after_r2SCAN": {"cell_angstrom": [10.5, 10.5, 31.0], "elements": "O O O Si O O Si O O Si Si Si O O Si Si O Si O Si O Si Si Si O O Si O Si O O O Si Si O O Si O O Si O O Si O O O O O O O O O O Si O Si Si O O Si O O O O O O O O Si O O O O O O O Hf Hf Hf Hf Hf Hf O Hf O Hf O O O O Hf O Hf O O O Hf O O Hf O O O O O O Hf Hf O O O O Hf Hf O O O O O O O O O O Hf O O O O O Hf Hf Hf Hf O Hf O Hf O O O O O Hf Sm O O O Sm O Sm O Sm O O O Sm Sm O O O Sm O Sm O O O O O Sm O Sm Sm Sm", "tags": "100100001000001110111101111100100010100001000010111100110001100001110101211222212111111212221122221122111111212121212111212221212211222212121221111111111111111111111111111111", "positions_angstrom": [[7.472, 3.034, 11.911], [1.394, 6.51, 7.569], [8.62, 4.161, 5.312], [3.605, 0.414, 16.905], [8.257, 10.079, 8.851], [5.277, 7.773, 5.784], [3.845, 8.242, 6.351], [9.301, 0.424, 6.75], [3.954, 6.9, 12.273], [4.896, 7.31, 9.062], [1.675, 0.043, 8.937], [8.517, 4.153, 8.44], [9.757, 8.275, 7.483], [2.667, 0.768, 7.9], [8.614, 10.098, 10.48], [7.946, 2.566, 10.391], [6.498, 6.139, 12.092], [6.628, 7.547, 6.637], [4.83, 5.94, 9.928], [3.93, 2.789, 11.647], [4.085, 2.377, 10.084], [10.409, 2.96, 14.697], [4.367, 3.67, 6.354], [3.414, 8.274, 11.493], [7.59, 9.407, 11.459], [6.503, 3.597, 14.175], [7.384, 2.558, 15.097], [2.803, 9.583, 17.376], [2.022, 5.938, 6.186], [6.277, 7.185, 8.204], [4.461, 8.407, 10.24], [3.202, 4.806, 6.22], [3.911, 0.792, 6.89], [8.727, 9.536, 7.401], [6.605, 2.372, 9.551], [3.847, 7.892, 7.955], [0.198, 7.895, 11.063], [3.892, 2.138, 5.932], [4.679, 3.568, 7.944], [0.535, 7.675, 8.29], [0.061, 2.708, 6.48], [10.235, 4.017, 13.486], [7.195, 4.681, 5.982], [7.486, 8.92, 6.57], [1.434, 8.998, 8.533], [0.747, 5.16, 5.47], [8.66, 9.604, 15.063], [3.81, 9.864, 6.109], [10.477, 7.068, 9.673], [8.772, 1.232, 10.765], [3.473, 9.441, 12.592], [2.542, 2.452, 12.311], [7.202, 4.192, 7.52], [10.064, 4.243, 6.131], [8.869, 3.021, 15.455], [5.003, 5.819, 11.582], [5.148, 2.332, 8.872], [7.341, 6.294, 5.921], [0.371, 0.977, 8.736], [6.442, 2.411, 12.985], [2.147, 0.127, 10.438], [2.702, 7.331, 5.597], [9.688, 4.899, 7.583], [8.979, 2.593, 8.556], [5.714, 4.137, 5.504], [1.807, 7.966, 11.289], [4.489, 4.312, 11.904], [8.398, 4.23, 10.06], [9.943, 1.676, 7.605], [2.844, 1.829, 16.722], [5.21, 1.019, 7.886], [5.082, 1.87, 12.425], [10.283, 0.035, 25.503], [2.305, 6.934, 15.606], [10.29, 3.949, 18.248], [1.534, 2.428, 23.487], [3.287, 3.846, 23.968], [1.534, 1.183, 25.075], [8.54, 6.428, 25.078], [6.743, 4.859, 20.097], [6.786, 3.847, 23.968], [8.451, 2.048, 21.373], [3.308, 3.66, 21.838], [10.274, 4.804, 20.164], [10.292, 3.567, 21.842], [6.957, -0.676, 19.866], [7.051, 9.221, 17.868], [8.545, 7.677, 23.496], [6.704, 3.564, 21.824], [1.536, 4.956, 23.688], [10.287, 9.092, 23.981], [1.538, 7.678, 23.495], [1.486, 7.557, 21.374], [4.993, 5.978, 19.79], [10.29, 7.724, 25.458], [3.285, 7.726, 25.451], [8.535, 1.181, 25.073], [3.284, 2.478, 25.443], [5.188, 8.806, 19.862], [1.441, 2.875, 17.853], [10.284, 2.477, 25.448], [5.035, -0.292, 23.684], [10.294, 8.774, 21.886], [8.642, 6.36, 14.351], [3.234, 6.349, 21.552], [1.514, 6.12, 19.668], [3.234, 4.888, 20.141], [1.488, 2.152, 21.358], [5.037, 4.96, 23.68], [10.324, 8.989, 17.328], [6.783, 2.477, 25.439], [1.658, 1.28, 19.313], [3.284, 9.094, 23.977], [5.01, 7.442, 21.357], [3.29, 5.283, 25.496], [4.949, 3.398, 19.819], [8.538, -0.296, 23.689], [10.244, 1.102, 21.273], [10.363, 1.26, 17.205], [10.299, 6.276, 21.568], [3.285, 0.038, 25.499], [8.488, 3.54, 20.07], [1.533, -0.294, 23.69], [5.033, 2.434, 23.485], [6.785, 9.095, 23.976], [8.296, 0.948, 19.426], [6.787, 5.284, 25.496], [6.817, 6.351, 21.524], [8.541, 2.428, 23.487], [8.538, 4.957, 23.684], [8.626, 7.471, 21.413], [4.978, 2.262, 21.484], [5.034, 1.183, 25.069], [5.038, 6.43, 25.074], [10.286, 5.282, 25.5], [10.287, 3.843, 23.973], [6.944, 8.882, 21.768], [1.537, 6.429, 25.079], [1.528, 3.62, 20.001], [6.788, 7.726, 25.448], [3.277, 8.818, 21.814], [5.036, 7.682, 23.492], [6.783, 0.037, 25.497], [10.419, -0.227, 15.709], [10.353, -0.161, 19.242], [6.52, 1.004, 21.145], [1.377, 9.599, 14.569], [10.322, 6.392, 16.958], [8.545, 7.444, 17.731], [9.894, 7.121, 12.205], [8.569, 5.205, 12.491], [10.619, 1.424, 14.281], [3.317, -0.436, 19.8], [8.655, 8.681, 19.757], [7.223, 1.333, 13.975], [1.5, 8.759, 19.726], [1.619, 7.469, 17.696], [7.665, 8.195, 13.415], [4.724, 0.78, 18.086], [5.906, 8.427, 14.722], [6.797, 4.317, 18.089], [1.663, 0.443, 12.561], [0.888, 3.647, 15.777], [6.54, -0.366, 15.98], [10.116, 9.441, 10.853], [3.322, 1.138, 21.397], [8.542, 6.063, 19.63], [6.724, 2.033, 16.444], [4.342, 0.051, 15.518], [3.573, 8.531, 14.685], [2.994, 4.254, 18.043], [8.513, 2.718, 17.936], [4.883, 3.143, 17.601], [0.399, 5.902, 14.949]]}, "notes_on_the_results": {"known_limit": "Where our DFT code holds a lanthanide's 4f shell in the core, it uses pslibrary's PAW files with an added f projector. That projector was set by agreement with VASP, so a repeat in VASP isn't wholly independent. "}, "run_times": ["melt and quench of 2 cells with the learned potential PET-MAD, 64 runs (174 atoms): 2,109 to 6,602 s each on 4 vCPUs (AMD EPYC, Intel Xeon).", "r²SCAN relaxation in our DFT code, 126 runs (174 atoms): 210 to 1,578 s each on 16 vCPUs (AMD EPYC, Intel Xeon).", "HSE06 single point in our DFT code, 4 runs (174 atoms): 785 to 1,140 s each on 16 vCPUs (AMD EPYC, Intel Xeon)."]}